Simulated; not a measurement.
{"formula": "Ba7Al4Si9", "space_group": "Fmm2", "property": "relaxed structure and formation energy", "method": {"name": "r²SCAN", "program": "dft", "known_error": "On alloys and other crystals with few anions or none in our tests, it missed measured formation enthalpies by 0.05 eV per atom and volumes by 1.5% on average. Its competing phases and elements may have used any of our builds. Put on one zero, their energies agreed within 0.13 meV per atom in nine of ten, but about one magnetic run in fifty ended in another state."}, "notes": ["A learned potential took the relaxation's first steps, and DFT finished it. No distortion of lower symmetry was looked for, except any that an order of spins or orbitals brings, so the crystal may be unstable against one.", "The hull is built from a list of measured and predicted phases of these elements, in the same method. Most of those were relaxed by a learned potential and then loosely by DFT, which in a few left the potential's cell as it was.", "The states at the Fermi level are averaged over about 0.1 eV.", "A label such as Ba1 counts that element's sites, in the structure's order.", "The formation energy is relative to bcc Ba, fcc Al and diamond Si.", "Our list of phases has no other structure of this formula, so none was compared."], "structure": {"cell": {"a": 10.437, "b": 25.491, "c": 8.472}, "sites": [["Ba", "4a", 0, 0, 0], ["Ba", "8b", 0.25, 0.25, 0.0774], ["Ba", "16e", 0.2248, 0.1015, 0.3308], ["Al", "8c", 0, 0.0631, 0.625], ["Al", "8c", 0, 0.2016, 0.8322], ["Si", "4a", 0, 0, 0.3968], ["Si", "8c", 0, 0.1487, 0.0748], ["Si", "8c", 0, 0.1576, 0.5749], ["Si", "8c", 0, 0.2019, 0.3183], ["Si", "8d", 0.1799, 0, 0.5967]], "relaxed_in": "r²SCAN", "before_relaxation": {"source": "a guess, made by putting other elements into another crystal's structure, and relaxing or resizing it with learned potentials", "space_group": "Fmm2", "cell": {"a": 10.408, "b": 25.389, "c": 8.488}, "sites": [["Ba", "4a", 0, 0, 0], ["Ba", "8b", 0.25, 0.25, 0.0749], ["Ba", "16e", 0.2259, 0.1019, 0.3288], ["Al", "8c", 0, 0.0636, 0.6282], ["Al", "8c", 0, 0.2019, 0.8292], ["Si", "4a", 0, 0, 0.3981], ["Si", "8c", 0, 0.1488, 0.0723], ["Si", "8c", 0, 0.1585, 0.5702], ["Si", "8c", 0, 0.202, 0.3156], ["Si", "8d", 0.18, 0, 0.5909]]}}, "values": {"formation_energy_eV_per_atom": -0.474, "energy_above_hull_meV_per_atom": 2, "cohesive_energy_eV_per_atom": 4.01, "band_gap_eV": 0.0, "states_at_fermi_level_per_eV_per_atom": 0.32, "unenhanced_sommerfeld_coefficient_mJ_per_K2_per_mol_of_atoms": 0.74, "density_g_per_cm3": 3.9, "volume_Å3_per_atom": 28.17, "magnetic_order": "none", "dimensions_of_bonding": 3, "is_polar": true, "nearest_neighbours_Å": {"Al–Si": 2.45, "Si–Si": 2.45, "Ba–Si": 3.36}, "neighbours": {"Ba1": "7 Si at 3.36 to 3.90 Å, 2 Al at 3.56 Å and 4 Ba at 4.12 Å", "Ba2": "8 Si at 3.52 to 3.67 Å, 4 Al (2 at 3.56 and 2 at 3.60 Å) and 6 Ba (2 at 4.24, 2 at 4.33 and 2 at 4.36 Å)", "Ba3": "8 Si at 3.41 to 3.87 Å, 3 Al (1 at 3.50, 1 at 3.56 and 1 at 3.84 Å) and 6 Ba at 4.12 to 4.48 Å", "Al1": "4 Si (1 at 2.45, 2 at 2.48 and 1 at 2.52 Å), 1 Al at 3.22 Å and 5 Ba (2 at 3.50 and 3 at 3.56 Å)", "Al2": "3 Si (1 at 2.45 and 2 at 2.46 Å) and 6 Ba (2 at 3.56, 2 at 3.60 and 2 at 3.84 Å)", "Si1": "2 Al at 2.52 Å, 2 Si at 2.53 Å and 5 Ba (1 at 3.36 and 4 at 3.54 Å)", "Si2": "1 Al at 2.46 Å, 1 Si at 2.47 Å (Al–Si–Si 113°) and 7 Ba at 3.41 to 3.84 Å", "Si3": "2 Al at 2.45 Å, 1 Si at 2.45 Å and 6 Ba (2 at 3.44, 2 at 3.52 and 2 at 3.87 Å)", "Si4": "2 Si at 2.45 and 2.47 Å, 1 Al at 2.46 Å and 6 Ba (2 at 3.47, 2 at 3.53 and 2 at 3.62 Å)", "Si5": "2 Al at 2.48 Å, 1 Si at 2.53 Å and 5 Ba (2 at 3.41, 1 at 3.44 and 2 at 3.46 Å) [1 more Ba at 3.90 Å]"}, "lowest_mixture_of_other_formulas": [{"formula": "Ba5Al2Si7", "space_group": "C2/m", "share_of_atoms": 0.7, "formation_energy_eV_per_atom": -0.48, "structure_is_by_analogy": true}, {"formula": "BaAlSi", "space_group": "P-6m2", "share_of_atoms": 0.3, "formation_energy_eV_per_atom": -0.469, "structure_is_from": "the Materials Project"}], "energy_above_that_mixture_meV_per_atom": 2}, "notes_on_the_results": {"notes": ["The relaxed crystal is itself among the listed phases, one built by analogy with a form of Ba₇Al₄Ge₉.", "No lower state came from starting with parallel or opposed spins."]}, "run_times": {"relaxation_and_ground_state": ["The learned potential PET-MAD, first guess at the structure, which DFT may not use (20 atoms): 15 s on 4 vCPUs (Intel Xeon).", "r²SCAN single point, 2 runs (20 atoms): 21 s (72 k-points, light settings) and 36 s (25 k-points, spin-polarised) on 4 vCPUs (AMD EPYC).", "r²SCAN single point, 8 runs (20 atoms): from 14 s to 20 s (both of those: 72 k-points, spin-polarised, light settings) on 16 vCPUs (AMD EPYC), summing to 2.3 min.", "r²SCAN relaxation (20 atoms, 96 k-points, 5 steps): 26 s on 16 vCPUs (AMD EPYC).", "r²SCAN single point with band energies (20 atoms, 96 k-points, bands at 77 k-points): 29 s on 16 vCPUs (AMD EPYC).", "Together these used 56 vCPU-minutes."]}}